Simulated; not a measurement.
{"formula": "Na3MnNp2Te6", "space_group": "C2/m", "property": "orbital make-up of the electronic states", "method": {"name": "r²SCAN+rVV10, with Löwdin's projections of the states", "program": "our DFT code", "known_error": "In our tests on 61 crystals, our DFT code and VASP agreed within 0.05 eV on a centre and 1 point on a share nine times in ten, but another choice of orbitals often changes a share by 10 to 60% of itself, and typically moves a centre by 0.1 eV, or by 0.3 for an early metal's d and 0.7 for a metal's p."}, "notes": ["Our DFT code projects the states on free atoms' orbitals, made orthogonal by Löwdin's method, and our own script averages over energy, so counts and shares are approximate.", "A shell's centre is the mean energy of the middle 80% of its filled states, over all its element's atoms, and its marks are the means around their 10% and 90% points. Its count includes its share of the bonds, so a formally empty shell has one too.", "Energies are from the Fermi level, and states are counted down to −12 eV, or −17 for Np 6d, Te 5s and Te 5p. A shell may have gaps between its marks, so its centre is a mean and needn't be a level. Weight in a distant band can pull a mark far out, and the centre too.", "In reality the 5f states of Np are much changed by spin–orbit coupling and by correlation, which are left out, so their figures are only a rough guide.", "Densities of states are of both spins, and are converged to about 5%, except beside narrow peaks and in dips. Those at the Fermi level are averaged over about 0.1 eV, so beside a steep edge they take in its tail.", "The rest of the states lies in shells that aren't named, such as most elements' outer s, or in no orbital, as between the atoms. Most metals' empty p shells aren't projected on, so their neighbours' counts and shares take in part of that weight.", "The d shell of Np is wide enough to take in part of the neighbours' states, so its weight in the filled states and at the Fermi level can be too high.", "These states are calculated without spin–orbit coupling, which would split Te 5p.", "The remaining notes are on the crystal's structure and ground state.", "A partly filled 5f shell has several states in r²SCAN, and a calculation can end in one that is up to 0.1 eV per atom above the lowest, with another gap and another ranking of the magnetic orders. In our tests, r²SCAN's volumes for metals with moments on uranium, plutonium or americium ran from 6% too small to 15% too large.", "The ground state's moments on neptunium are the spins alone, without the orbital moments that spin–orbit coupling brings. The real moments on neptunium, and their order, may be quite different, and in many such metals they vanish.", "r²SCAN+rVV10 can give a metal moments that are too large, or that the real one lacks, and can choose the wrong order."], "caution": "The crystal's structure or ground state is in some doubt; see the notes after the results.", "structure": {"cell": {"a": 7.588, "b": 13.172, "c": 7.811, "beta": 108.98}, "sites": [["Na", "2a", 0, 0, 0], ["Na", "4g", 0, 0.3287, 0], ["Mn", "2d", 0, 0.5, 0.5], ["Np", "4h", 0, 0.166, 0.5], ["Te", "4i", 0.2589, 0, 0.7322], ["Te", "8j", 0.2366, 0.3401, 0.7316]], "relaxed_in": "r²SCAN+rVV10", "starting_structure": "a calculated one from the Alexandria database"}, "values": {"filled_shells": {"Mn 3d": {"electrons_per_atom": 5.3, "centre_eV": -3.45, "lower_mark_eV": -3.9, "upper_mark_eV": -1.7}, "Np 6d": {"electrons_per_atom": 2.2, "centre_eV": null, "lower_mark_eV": null, "upper_mark_eV": -1.2}, "Np 5f": {"electrons_per_atom": 4.1, "centre_eV": -0.91, "lower_mark_eV": -1.8, "upper_mark_eV": -0.4}, "Te 5s": {"electrons_per_atom": 1.7, "centre_eV": -10.59, "lower_mark_eV": -11.0, "upper_mark_eV": -9.5}, "Te 5p": {"electrons_per_atom": 4.7, "centre_eV": -2.17, "lower_mark_eV": -3.6, "upper_mark_eV": -0.9}}, "states_at_the_fermi_level_per_eV_per_atom": 0.23, "mean_states_per_eV_per_atom_in_ranges_from_the_fermi_level": {"−1.5 to 0 eV": 0.83, "−0.3 to 0 eV": 0.4, "0 to 0.3 eV": 0.22, "0 to 1.5 eV": 0.36}, "shares_at_the_fermi_level_percent": {"Te 5p": 48, "Np 5f": 42, "Np 6d": 4, "Mn 3d": 3, "Te 5s": 1, "the rest": 2}, "states_at_the_fermi_level_per_eV_per_atom_of_its_element": {"Mn 3d": 0.074, "Np 6d": 0.058, "Np 5f": 0.59, "Te 5s": 0.003, "Te 5p": 0.22}}, "ground_state": {"method": "r²SCAN+rVV10", "program": "our DFT code", "energy_above_hull_meV_per_atom": 28, "magnetic_order": "ferromagnetic", "kind_of_order_is_decided_in_this_method": false}, "notes_on_the_results": {"notes": ["Part of Np 6d lies far down, among the s bands, which pull its lower mark down to −10.6 eV, and can pull its centre too, which comes out at −3.36 eV, so neither is given as a value.", "Within 1.5 eV of the Fermi level the density of states, per eV and atom and averaged over about 0.1 eV, is highest (1.83) at +1.30 eV. It stays above half of that from +1.18 to +1.43 eV. Unaveraged, it is under 0.002, as in a gap or a very light band, from about +0.52 to +1.17 eV.", "The remaining notes are on the crystal's structure and ground state.", "The magnetic order is undecided, since the lowest states are too close to rank with confidence.", "The ground state's Fermi level lies about 0.5 eV below a gap of about 0.7 eV, with 1 hole between them for every 12 atoms. DFT can miss strong correlation in the 5f bands of neptunium, so the real states at the Fermi level may be quite different."]}, "run_times": {"this_property": ["Our DFT code, r²SCAN+rVV10 single point with density of states (12 atoms, 180 k-points, 1,089-point k-mesh for the density of states, spin-polarised): 4.5 min on 16 vCPUs (Intel Xeon)."]}}